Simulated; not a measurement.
{"series": "A molecule breaks one of a surface atom's bonds (the proton's relay: none; the surface: Ge(100)-(2×1), with one H on each dimer atom; the site: 1; the bond: to *GeH (a dimer bond); the atom's end groups: (CH₃); the atom's bonds to the solid: 3)", "what_changes": "the etchant", "about": "These values are gathered from the members' own records, and the series may have further members that aren't given here. A pair of members is compared in the methods that have both. The methods disagree on it if two put it in opposite orders, each by more than any stated margin, and it's otherwise too close to tell if one is within that margin. Signs are counted likewise. A percentage is null where the mean size is within the margin. Agreement between methods doesn't show that they're right.", "quantities": [{"quantity": "the barrier from the lowest earlier minimum on the surface to the saddle, in eV", "methods_and_checks": ["Plane-wave PAW DFT on slabs in VASP 6.6.1, with no zero-point terms. A learned potential proposed the structures, r²SCAN+rVV10 converged them, and any other method is a single point on those. Where 17 saddles from the same search were set against experiments, mostly for small molecules on silicon and metals, r²SCAN+rVV10's energy from the gas was off by 0.38 eV on average (70% of their mean size), and too low in 16. Against seven measured activation energies of eliminations from silanes, halodisilanes and germanes in the gas, r²SCAN+rVV10 with zero-point terms was off by 0.18 eV on average (8%), and missed our mark on the changes between like reactions (0.28 eV off, or about 100% of their mean size). On those molecules ωB97M-V (7%) and CCSD(T) (5%) met our marks. The highest step of one atom's removal didn't predict the measured activation energies of eight whole etches of Si and SiO₂, and missed our mark. Three of those, all by halogens or their atoms, had a stage for which no path to a stable product was found, and the other five were off by 0.8 eV on average (about 80%). These checks, and any counts of repeated searches, are from calculations in our DFT code, another code. The quickest 26 of 28 steps that were searched afresh in both codes had the same sort of outcome, though in one a search found only a part of the path. Their r²SCAN+rVV10 barriers and other energies differed by a mean 0.018 eV (under 2%), and by at most 0.05 eV but for two reaction energies (0.13 and 0.28 eV), whose searches probably found different products. The other 2 weren't compared. RPBE has no dispersion term, so can put a state that dispersion binds, as it does a large adsorbed molecule, far too high. The methods' agreement is therefore also counted without it. A value “on a cluster” is a hybrid's on the slab, corrected to the named method on a cluster that is cut from it, and so isn't independent of that hybrid's."], "members": [{"member": "HCl", "r²SCAN+rVV10": 1.23, "HSE06-D3(BJ)": 1.37, "rev-vdW-DF2": 1.14, "RPBE": 1.46, "ωB97M-V on a cluster": 1.48}, {"member": "HF", "r²SCAN+rVV10": 1.37, "HSE06-D3(BJ)": 1.48, "rev-vdW-DF2": 1.23, "RPBE": 1.43, "ωB97M-V on a cluster": 1.5}, {"member": "H₂O", "r²SCAN+rVV10": 1.37, "HSE06-D3(BJ)": 1.43, "rev-vdW-DF2": 1.25, "RPBE": 1.52, "ωB97M-V on a cluster": 1.49}], "agreement": {"margin": 0.03, "all methods but RPBE and ωB97M-V on a cluster": {"on_each_member's_sign": {"agree": 3, "disagree": 0}, "on_each_pair's_order": {"agree": 2, "disagree": 0, "too_close_to_tell": 1}}, "all methods": {"on_each_member's_sign": {"agree": 3, "disagree": 0}, "on_each_pair's_order": {"agree": 0, "disagree": 1, "too_close_to_tell": 2}}, "HSE06-D3(BJ) against r²SCAN+rVV10": {"on_each_member's_sign": {"agree": 3, "disagree": 0}, "on_each_pair's_order": {"agree": 2, "disagree": 0, "too_close_to_tell": 1}, "mean_difference": 0.103, "mean_absolute_difference_as_percent_of_the_mean_size": 7.8, "mean_absolute_difference_in_changes_between_members_as_percent_of_their_mean_size": 57.1}, "rev-vdW-DF2 against r²SCAN+rVV10": {"on_each_member's_sign": {"agree": 3, "disagree": 0}, "on_each_pair's_order": {"agree": 2, "disagree": 0, "too_close_to_tell": 1}, "mean_difference": -0.117, "mean_absolute_difference_as_percent_of_the_mean_size": 8.8, "mean_absolute_difference_in_changes_between_members_as_percent_of_their_mean_size": 35.7}, "RPBE against r²SCAN+rVV10": {"on_each_member's_sign": {"agree": 3, "disagree": 0}, "on_each_pair's_order": {"agree": 1, "disagree": 0, "too_close_to_tell": 2}, "mean_difference": 0.147, "mean_absolute_difference_as_percent_of_the_mean_size": 11.1, "mean_absolute_difference_in_changes_between_members_as_percent_of_their_mean_size": 121.4}, "ωB97M-V on a cluster against r²SCAN+rVV10": {"on_each_member's_sign": {"agree": 3, "disagree": 0}, "on_each_pair's_order": {"agree": 0, "disagree": 0, "too_close_to_tell": 3}, "mean_difference": 0.167, "mean_absolute_difference_as_percent_of_the_mean_size": 12.6, "mean_absolute_difference_in_changes_between_members_as_percent_of_their_mean_size": 92.9}}}, {"quantity": "the largest rise on the whole way from the reactants to the products, any desorption included, in eV", "methods_and_checks": ["Plane-wave PAW DFT on slabs in VASP 6.6.1, with no zero-point terms. A learned potential proposed the structures, r²SCAN+rVV10 converged them, and any other method is a single point on those. Where 17 saddles from the same search were set against experiments, mostly for small molecules on silicon and metals, r²SCAN+rVV10's energy from the gas was off by 0.38 eV on average (70% of their mean size), and too low in 16. Against seven measured activation energies of eliminations from silanes, halodisilanes and germanes in the gas, r²SCAN+rVV10 with zero-point terms was off by 0.18 eV on average (8%), and missed our mark on the changes between like reactions (0.28 eV off, or about 100% of their mean size). On those molecules ωB97M-V (7%) and CCSD(T) (5%) met our marks. The highest step of one atom's removal didn't predict the measured activation energies of eight whole etches of Si and SiO₂, and missed our mark. Three of those, all by halogens or their atoms, had a stage for which no path to a stable product was found, and the other five were off by 0.8 eV on average (about 80%). These checks, and any counts of repeated searches, are from calculations in our DFT code, another code. The quickest 26 of 28 steps that were searched afresh in both codes had the same sort of outcome, though in one a search found only a part of the path. Their r²SCAN+rVV10 barriers and other energies differed by a mean 0.018 eV (under 2%), and by at most 0.05 eV but for two reaction energies (0.13 and 0.28 eV), whose searches probably found different products. The other 2 weren't compared. RPBE has no dispersion term, so can put a state that dispersion binds, as it does a large adsorbed molecule, far too high. The methods' agreement is therefore also counted without it. A value “on a cluster” is a hybrid's on the slab, corrected to the named method on a cluster that is cut from it, and so isn't independent of that hybrid's."], "members": [{"member": "HCl", "r²SCAN+rVV10": 1.23, "HSE06-D3(BJ)": 1.37, "rev-vdW-DF2": 1.14, "RPBE": 1.52, "ωB97M-V on a cluster": 1.48}, {"member": "HF", "r²SCAN+rVV10": 1.37, "HSE06-D3(BJ)": 1.48, "rev-vdW-DF2": 1.23, "RPBE": 1.43, "ωB97M-V on a cluster": 1.5}, {"member": "H₂O", "r²SCAN+rVV10": 1.37, "HSE06-D3(BJ)": 1.43, "rev-vdW-DF2": 1.25, "RPBE": 1.56, "ωB97M-V on a cluster": 1.49}], "agreement": {"margin": 0.03, "all methods but RPBE and ωB97M-V on a cluster": {"on_each_member's_sign": {"agree": 3, "disagree": 0}, "on_each_pair's_order": {"agree": 2, "disagree": 0, "too_close_to_tell": 1}}, "all methods": {"on_each_member's_sign": {"agree": 3, "disagree": 0}, "on_each_pair's_order": {"agree": 0, "disagree": 2, "too_close_to_tell": 1}}, "HSE06-D3(BJ) against r²SCAN+rVV10": {"on_each_member's_sign": {"agree": 3, "disagree": 0}, "on_each_pair's_order": {"agree": 2, "disagree": 0, "too_close_to_tell": 1}, "mean_difference": 0.103, "mean_absolute_difference_as_percent_of_the_mean_size": 7.8, "mean_absolute_difference_in_changes_between_members_as_percent_of_their_mean_size": 57.1}, "rev-vdW-DF2 against r²SCAN+rVV10": {"on_each_member's_sign": {"agree": 3, "disagree": 0}, "on_each_pair's_order": {"agree": 2, "disagree": 0, "too_close_to_tell": 1}, "mean_difference": -0.117, "mean_absolute_difference_as_percent_of_the_mean_size": 8.8, "mean_absolute_difference_in_changes_between_members_as_percent_of_their_mean_size": 35.7}, "RPBE against r²SCAN+rVV10": {"on_each_member's_sign": {"agree": 3, "disagree": 0}, "on_each_pair's_order": {"agree": 1, "disagree": 1, "too_close_to_tell": 1}, "mean_difference": 0.18, "mean_absolute_difference_as_percent_of_the_mean_size": 13.6, "mean_absolute_difference_in_changes_between_members_as_percent_of_their_mean_size": 164.3}, "ωB97M-V on a cluster against r²SCAN+rVV10": {"on_each_member's_sign": {"agree": 3, "disagree": 0}, "on_each_pair's_order": {"agree": 0, "disagree": 0, "too_close_to_tell": 3}, "mean_difference": 0.167, "mean_absolute_difference_as_percent_of_the_mean_size": 12.6, "mean_absolute_difference_in_changes_between_members_as_percent_of_their_mean_size": 92.9}}}, {"quantity": "the saddle's energy from the gas, in eV", "methods_and_checks": ["Plane-wave PAW DFT on slabs in VASP 6.6.1, with no zero-point terms. A learned potential proposed the structures, r²SCAN+rVV10 converged them, and any other method is a single point on those. Where 17 saddles from the same search were set against experiments, mostly for small molecules on silicon and metals, r²SCAN+rVV10's energy from the gas was off by 0.38 eV on average (70% of their mean size), and too low in 16. Against seven measured activation energies of eliminations from silanes, halodisilanes and germanes in the gas, r²SCAN+rVV10 with zero-point terms was off by 0.18 eV on average (8%), and missed our mark on the changes between like reactions (0.28 eV off, or about 100% of their mean size). On those molecules ωB97M-V (7%) and CCSD(T) (5%) met our marks. The highest step of one atom's removal didn't predict the measured activation energies of eight whole etches of Si and SiO₂, and missed our mark. Three of those, all by halogens or their atoms, had a stage for which no path to a stable product was found, and the other five were off by 0.8 eV on average (about 80%). These checks, and any counts of repeated searches, are from calculations in our DFT code, another code. The quickest 26 of 28 steps that were searched afresh in both codes had the same sort of outcome, though in one a search found only a part of the path. Their r²SCAN+rVV10 barriers and other energies differed by a mean 0.018 eV (under 2%), and by at most 0.05 eV but for two reaction energies (0.13 and 0.28 eV), whose searches probably found different products. The other 2 weren't compared. RPBE has no dispersion term, so can put a state that dispersion binds, as it does a large adsorbed molecule, far too high. The methods' agreement is therefore also counted without it. A value “on a cluster” is a hybrid's on the slab, corrected to the named method on a cluster that is cut from it, and so isn't independent of that hybrid's."], "members": [{"member": "HCl", "r²SCAN+rVV10": 1.06, "HSE06-D3(BJ)": 1.18, "rev-vdW-DF2": 0.97, "RPBE": 1.52, "ωB97M-V on a cluster": 1.34}, {"member": "HF", "r²SCAN+rVV10": 1.16, "HSE06-D3(BJ)": 1.31, "rev-vdW-DF2": 1.04, "RPBE": 1.43, "ωB97M-V on a cluster": 1.34}, {"member": "H₂O", "r²SCAN+rVV10": 1.15, "HSE06-D3(BJ)": 1.24, "rev-vdW-DF2": 1.04, "RPBE": 1.56, "ωB97M-V on a cluster": 1.3}], "agreement": {"margin": 0.03, "all methods but RPBE and ωB97M-V on a cluster": {"on_each_member's_sign": {"agree": 3, "disagree": 0}, "on_each_pair's_order": {"agree": 2, "disagree": 0, "too_close_to_tell": 1}}, "all methods": {"on_each_member's_sign": {"agree": 3, "disagree": 0}, "on_each_pair's_order": {"agree": 0, "disagree": 3}}, "HSE06-D3(BJ) against r²SCAN+rVV10": {"on_each_member's_sign": {"agree": 3, "disagree": 0}, "on_each_pair's_order": {"agree": 2, "disagree": 0, "too_close_to_tell": 1}, "mean_difference": 0.12, "mean_absolute_difference_as_percent_of_the_mean_size": 10.7, "mean_absolute_difference_in_changes_between_members_as_percent_of_their_mean_size": 60.0}, "rev-vdW-DF2 against r²SCAN+rVV10": {"on_each_member's_sign": {"agree": 3, "disagree": 0}, "on_each_pair's_order": {"agree": 2, "disagree": 0, "too_close_to_tell": 1}, "mean_difference": -0.107, "mean_absolute_difference_as_percent_of_the_mean_size": 9.5, "mean_absolute_difference_in_changes_between_members_as_percent_of_their_mean_size": 30.0}, "RPBE against r²SCAN+rVV10": {"on_each_member's_sign": {"agree": 3, "disagree": 0}, "on_each_pair's_order": {"agree": 1, "disagree": 1, "too_close_to_tell": 1}, "mean_difference": 0.38, "mean_absolute_difference_as_percent_of_the_mean_size": 33.8, "mean_absolute_difference_in_changes_between_members_as_percent_of_their_mean_size": 190.0}, "ωB97M-V on a cluster against r²SCAN+rVV10": {"on_each_member's_sign": {"agree": 3, "disagree": 0}, "on_each_pair's_order": {"agree": 0, "disagree": 1, "too_close_to_tell": 2}, "mean_difference": 0.203, "mean_absolute_difference_as_percent_of_the_mean_size": 18.1, "mean_absolute_difference_in_changes_between_members_as_percent_of_their_mean_size": 130.0}}}, {"quantity": "the adsorption energy, in eV", "methods_and_checks": ["Plane-wave PAW DFT on slabs in VASP 6.6.1, with no zero-point terms. A learned potential proposed the structures, r²SCAN+rVV10 converged them, and any other method is a single point on those. Where 17 saddles from the same search were set against experiments, mostly for small molecules on silicon and metals, r²SCAN+rVV10's energy from the gas was off by 0.38 eV on average (70% of their mean size), and too low in 16. Against seven measured activation energies of eliminations from silanes, halodisilanes and germanes in the gas, r²SCAN+rVV10 with zero-point terms was off by 0.18 eV on average (8%), and missed our mark on the changes between like reactions (0.28 eV off, or about 100% of their mean size). On those molecules ωB97M-V (7%) and CCSD(T) (5%) met our marks. The highest step of one atom's removal didn't predict the measured activation energies of eight whole etches of Si and SiO₂, and missed our mark. Three of those, all by halogens or their atoms, had a stage for which no path to a stable product was found, and the other five were off by 0.8 eV on average (about 80%). These checks, and any counts of repeated searches, are from calculations in our DFT code, another code. The quickest 26 of 28 steps that were searched afresh in both codes had the same sort of outcome, though in one a search found only a part of the path. Their r²SCAN+rVV10 barriers and other energies differed by a mean 0.018 eV (under 2%), and by at most 0.05 eV but for two reaction energies (0.13 and 0.28 eV), whose searches probably found different products. The other 2 weren't compared. RPBE has no dispersion term, so can put a state that dispersion binds, as it does a large adsorbed molecule, far too high. The methods' agreement is therefore also counted without it. A value “on a cluster” is a hybrid's on the slab, corrected to the named method on a cluster that is cut from it, and so isn't independent of that hybrid's."], "members": [{"member": "HCl", "r²SCAN+rVV10": -0.16, "HSE06-D3(BJ)": -0.2, "rev-vdW-DF2": -0.17, "RPBE": 0.06, "ωB97M-V on a cluster": -0.15}, {"member": "HF", "r²SCAN+rVV10": -0.21, "HSE06-D3(BJ)": -0.17, "rev-vdW-DF2": -0.19, "RPBE": -0.01, "ωB97M-V on a cluster": -0.15}, {"member": "H₂O", "r²SCAN+rVV10": -0.22, "HSE06-D3(BJ)": -0.19, "rev-vdW-DF2": -0.2, "RPBE": 0.04, "ωB97M-V on a cluster": -0.19}], "agreement": {"margin": 0.03, "all methods but RPBE and ωB97M-V on a cluster": {"on_each_member's_sign": {"agree": 3, "disagree": 0}, "on_each_pair's_order": {"agree": 0, "disagree": 0, "too_close_to_tell": 3}}, "all methods": {"on_each_member's_sign": {"agree": 0, "disagree": 2, "too_close_to_tell": 1}, "on_each_pair's_order": {"agree": 0, "disagree": 1, "too_close_to_tell": 2}}, "HSE06-D3(BJ) against r²SCAN+rVV10": {"on_each_member's_sign": {"agree": 3, "disagree": 0}, "on_each_pair's_order": {"agree": 0, "disagree": 0, "too_close_to_tell": 3}, "mean_difference": 0.01, "mean_absolute_difference_as_percent_of_the_mean_size": 18.6, "mean_absolute_difference_in_changes_between_members_as_percent_of_their_mean_size": 133.3}, "rev-vdW-DF2 against r²SCAN+rVV10": {"on_each_member's_sign": {"agree": 3, "disagree": 0}, "on_each_pair's_order": {"agree": 0, "disagree": 0, "too_close_to_tell": 3}, "mean_difference": 0.01, "mean_absolute_difference_as_percent_of_the_mean_size": 8.5, "mean_absolute_difference_in_changes_between_members_as_percent_of_their_mean_size": 50.0}, "RPBE against r²SCAN+rVV10": {"on_each_member's_sign": {"agree": 0, "disagree": 2, "too_close_to_tell": 1}, "on_each_pair's_order": {"agree": 1, "disagree": 0, "too_close_to_tell": 2}, "mean_difference": 0.227, "mean_absolute_difference_as_percent_of_the_mean_size": 115.3, "mean_absolute_difference_in_changes_between_members_as_percent_of_their_mean_size": 100.0}, "ωB97M-V on a cluster against r²SCAN+rVV10": {"on_each_member's_sign": {"agree": 3, "disagree": 0}, "on_each_pair's_order": {"agree": 1, "disagree": 0, "too_close_to_tell": 2}, "mean_difference": 0.0333, "mean_absolute_difference_as_percent_of_the_mean_size": 16.9, "mean_absolute_difference_in_changes_between_members_as_percent_of_their_mean_size": 83.3}}}, {"quantity": "the reaction energy, in eV", "methods_and_checks": ["Plane-wave PAW DFT on slabs in VASP 6.6.1, with no zero-point terms. A learned potential proposed the structures, r²SCAN+rVV10 converged them, and any other method is a single point on those. Where 17 saddles from the same search were set against experiments, mostly for small molecules on silicon and metals, r²SCAN+rVV10's energy from the gas was off by 0.38 eV on average (70% of their mean size), and too low in 16. Against seven measured activation energies of eliminations from silanes, halodisilanes and germanes in the gas, r²SCAN+rVV10 with zero-point terms was off by 0.18 eV on average (8%), and missed our mark on the changes between like reactions (0.28 eV off, or about 100% of their mean size). On those molecules ωB97M-V (7%) and CCSD(T) (5%) met our marks. The highest step of one atom's removal didn't predict the measured activation energies of eight whole etches of Si and SiO₂, and missed our mark. Three of those, all by halogens or their atoms, had a stage for which no path to a stable product was found, and the other five were off by 0.8 eV on average (about 80%). These checks, and any counts of repeated searches, are from calculations in our DFT code, another code. The quickest 26 of 28 steps that were searched afresh in both codes had the same sort of outcome, though in one a search found only a part of the path. Their r²SCAN+rVV10 barriers and other energies differed by a mean 0.018 eV (under 2%), and by at most 0.05 eV but for two reaction energies (0.13 and 0.28 eV), whose searches probably found different products. The other 2 weren't compared. RPBE has no dispersion term, so can put a state that dispersion binds, as it does a large adsorbed molecule, far too high. The methods' agreement is therefore also counted without it. A value “on a cluster” is a hybrid's on the slab, corrected to the named method on a cluster that is cut from it, and so isn't independent of that hybrid's."], "members": [{"member": "HCl", "r²SCAN+rVV10": -0.43, "HSE06-D3(BJ)": -0.44, "rev-vdW-DF2": -0.37, "RPBE": 0.28, "ωB97M-V on a cluster": -0.51}, {"member": "HF", "note": "It's to the lowest product found. The path's own is -0.40 eV in r²SCAN+rVV10. ", "r²SCAN+rVV10": -0.49, "HSE06-D3(BJ)": -0.31, "rev-vdW-DF2": -0.38, "RPBE": 0.03}, {"member": "H₂O", "note": "It's to the lowest product found. The path's own is +0.07 eV in r²SCAN+rVV10. ", "r²SCAN+rVV10": 0.0, "HSE06-D3(BJ)": 0.13, "rev-vdW-DF2": 0.09, "RPBE": 0.61}], "agreement": {"margin": 0.03, "all methods but RPBE and ωB97M-V on a cluster": {"on_each_member's_sign": {"agree": 2, "disagree": 0, "too_close_to_tell": 1}, "on_each_pair's_order": {"agree": 2, "disagree": 1}}, "all methods": {"on_each_member's_sign": {"agree": 0, "disagree": 1, "too_close_to_tell": 2}, "on_each_pair's_order": {"agree": 2, "disagree": 1}}, "HSE06-D3(BJ) against r²SCAN+rVV10": {"on_each_member's_sign": {"agree": 2, "disagree": 0, "too_close_to_tell": 1}, "on_each_pair's_order": {"agree": 2, "disagree": 1}, "mean_difference": 0.1, "mean_absolute_difference_as_percent_of_the_mean_size": 34.8, "mean_absolute_difference_in_changes_between_members_as_percent_of_their_mean_size": 38.8}, "rev-vdW-DF2 against r²SCAN+rVV10": {"on_each_member's_sign": {"agree": 2, "disagree": 0, "too_close_to_tell": 1}, "on_each_pair's_order": {"agree": 2, "disagree": 0, "too_close_to_tell": 1}, "mean_difference": 0.0867, "mean_absolute_difference_as_percent_of_the_mean_size": 28.3, "mean_absolute_difference_in_changes_between_members_as_percent_of_their_mean_size": 10.2}, "RPBE against r²SCAN+rVV10": {"on_each_member's_sign": {"agree": 0, "disagree": 1, "too_close_to_tell": 2}, "on_each_pair's_order": {"agree": 3, "disagree": 0}, "mean_difference": 0.613, "mean_absolute_difference_as_percent_of_the_mean_size": 200.0, "mean_absolute_difference_in_changes_between_members_as_percent_of_their_mean_size": 38.8}}}]}